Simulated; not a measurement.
{"formula": "Sc6PtSe2", "space_group": "P-62m", "property": "magnetic ground state among collinear orders", "method": {"name": "r²SCAN", "program": "dft", "known_error": "On metals with no moment on V to Ni or in an f shell in our tests, it told rightly whether a magnet has a net moment or is an antiferromagnet in 4 of 7, gave moments to 7 of 18 that have no magnetic order, and made weak magnets' moments several times too large. Its competing phases and elements may have used any of our builds. Put on one zero, their energies agreed within 0.13 meV per atom in nine of ten, but about one magnetic run in fifty ended in another state."}, "notes": ["The moments are spins alone, and a site's is that within a sphere whose radius is about 0.4 of its atom's shortest bond.", "A label such as Sc1 counts that element's sites, in the structure's order.", "The values with spin–orbit coupling rest on a further run, with no atom moved and the spins started along c. All the others leave it out."], "caution": "Some of these results are doubtful; see the notes after them.", "structure": {"cell": {"a": 7.52, "c": 3.714}, "sites": [["Sc", "3f", 0.3998, 0, 0], ["Sc", "3g", 0.7445, 0, 0.5], ["Pt", "1a", 0, 0, 0], ["Se", "2d", "1/3", "2/3", 0.5]], "relaxed_in": "r²SCAN", "starting_structure": "a calculated one from the Alexandria database"}, "values": {"magnetic_order": "ferromagnetic", "kind_of_order_is_decided_in_this_method": false, "net_moment_μB_per_formula_unit": 0.99, "magnetisation_T": 0.064, "site_moments_μB": {"Sc1": 0.09, "Sc2": 0.09, "Pt": 0.03}, "spin_polarisation_at_fermi_level_percent": -12, "with_spin_orbit": {"net_spin_moment_μB_per_formula_unit": 0.75}, "without_it_on_the_same_k_points": {"net_spin_moment_μB_per_formula_unit": 0.88}, "list_of_orders": [{"order": "parallel spins", "energy_meV_per_magnetic_atom": 0}, {"order": "no moments", "energy_meV_per_magnetic_atom": 4.0}]}, "ground_state": {"method": "r²SCAN", "program": "dft", "energy_above_hull_meV_per_atom": 101}, "notes_on_the_results": {"notes": ["By their coarse meshes of k-points, the list's energies can be several meV off.", "The polarisation is averaged over about 0.1 eV, and is negative since it favours the minority spin.", "The magnetic order is undecided, since the lowest states are too close to rank with confidence. One of them has no moments, and the values are for another. The pairs that Se bridges at over 140° are Sc–Se–Sc at 5.47 Å (141°). DFT often gives a metal weak moments that the real one lacks, so this one's may not be real.", "This is the lowest state found from eight collinear starts. The list's distances and energies, per Sc, are from rougher runs with fewer k-points, on the structure relaxed from parallel spins. With the full k-points, and relaxed only where that promised a gain, the best other state lies 1.4 meV per Sc higher."]}}